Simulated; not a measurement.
{"formula": "Ti3Se4", "space_group": "P6_3/m", "property": "Raman spectrum", "method": {"name": "harmonic modes at Γ, from force constants by displacements in r²SCAN", "program": "The DFT code, with our own scripts for the modes and their symmetries", "known_error": "In our tests on 8 metals, half of 23 measured Raman lines were met within 2.1%, but three were 13 to 15% off."}, "notes": ["Only a few kinds of bond are examined in naming a mode's motion, so it may also stretch others.", "The lines' areas aren't calculated.", "The magnetic order has less symmetry than the atoms, and the modes are averaged over its domains, so any splitting that it causes is left out.", "Scattering by magnons is left out.", "The k-points can move a metal's low modes far: in our tests a denser mesh raised one by half in one metal, and made a large imaginary one real in another.", "The remaining notes are on the crystal's structure and ground state.", "Without a U, r²SCAN can turn an insulating sulfide or selenide with moments into a metal, as r²SCAN did GaV₄S₈ in our tests, though most such metals had no gap in HSE06 either."], "caution": "Some of these results are doubtful; see the notes after them.", "values": {"lines_allowed_by_symmetry": 11, "strongest_line_cm-1": null, "strongest_line_percent_of_area": null, "strongest_line_efficiency_1e-9_per_cm_per_sr": null, "total_efficiency_1e-9_per_cm_per_sr": null, "lines": [{"frequency_cm-1": 105, "symmetry": "E2g", "kinetic_energy_and_motion": "Se 79%, Ti 21%"}, {"frequency_cm-1": 116, "symmetry": "E1g", "kinetic_energy_and_motion": "Se 84%, Ti 16%"}, {"frequency_cm-1": 127, "symmetry": "E2g", "kinetic_energy_and_motion": "Se 65%, Ti 35%"}, {"frequency_cm-1": 129, "symmetry": "Ag", "kinetic_energy_and_motion": "Se 61%, Ti 39%"}, {"frequency_cm-1": 154, "symmetry": "Ag", "kinetic_energy_and_motion": "Se 91%"}, {"frequency_cm-1": 198, "symmetry": "E2g", "kinetic_energy_and_motion": "Se 99%"}, {"frequency_cm-1": 235, "symmetry": "Ag", "kinetic_energy_and_motion": "Ti 73%, Se 27%; stretches Ti–Se"}, {"frequency_cm-1": 242, "symmetry": "E1g", "kinetic_energy_and_motion": "Ti 84%, Se 16%; stretches Ti–Se"}, {"frequency_cm-1": 249, "symmetry": "E2g", "kinetic_energy_and_motion": "Ti 70%, Se 30%; stretches Ti–Se"}, {"frequency_cm-1": 272, "symmetry": "Ag", "kinetic_energy_and_motion": "Ti 79%, Se 21%; stretches Ti–Se"}, {"frequency_cm-1": 280, "symmetry": "E2g", "kinetic_energy_and_motion": "Ti 73%, Se 27%; stretches Ti–Se"}], "optical_modes_by_where_symmetry_allows_them": {"Raman": "4Ag + 2E1g + 5E2g", "infrared": "2Au + 4E1u", "neither Raman nor infrared": "3Bg + 4Bu + 2E2u"}}, "structure": {"cell": {"a": 9.889, "c": 3.606}, "sites": [["Ti", "6h", 0.4881, 0.1279, 0.25], ["Se", "2c", "1/3", "2/3", 0.25], ["Se", "6h", 0.3506, 0.3018, 0.25]], "relaxed_in": "r²SCAN", "starting_structure": "a calculated one from the Materials Project"}, "ground_state": {"method": "r²SCAN", "program": "dft", "energy_above_hull_meV_per_atom": 0, "magnetic_order": "ferrimagnetic", "kind_of_order_is_decided_in_this_method": false}, "notes_on_the_results": {"notes": ["In r²SCAN the crystal has no gap, so any laser would be in resonance.", "Its harmonic spectrum, by frozen waves, isn't settled, since shifts of the atoms by about 0.003 Å changed the energy or the moments by more than harmonic forces allow. So its stability isn't known, and the same may have spoilt the numbers here.", "The remaining notes are on the crystal's structure and ground state.", "Only some starts reach its moments, and DFT often gives such a metal moments that the real one lacks, so this one's may not be real.", "In its magnetic order, a distortion strains the crystal by up to 0.3% and shifts atoms by up to 0.02 Å, which is averaged out in the structure that is given."]}, "run_times": {"this_property": ["r²SCAN finite-difference Γ-point phonons with their ground state (14 atoms, 270 k-points, spin-polarised): 68 min on 16 vCPUs (AMD EPYC)."]}}